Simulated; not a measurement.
{"formula": "C11H10Br2O2", "space_group": "P-1", "property": "relaxed structure and formation energy", "method": {"name": "r²SCAN+rVV10", "program": "dft", "known_error": "On molecular and organic crystals with hydrogen in our tests, none with a Hubbard U, it put 14 formation energies 0.1 eV per atom below their measured enthalpies, and made volumes 5% too small, on average. Its competing phases and elements may have used any of our builds. Put on one zero, their energies agreed within 0.13 meV per atom in nine of ten, but about one magnetic run in fifty ended in another state."}, "notes": ["The hull is built from a list of measured and predicted phases of these elements, in the same method. Most of those were relaxed by a learned potential and then loosely by DFT, which in a few left the potential's cell as it was.", "The formation energy leaves out zero-point energy, which matters with so much hydrogen.", "The cohesive energy is relative to free atoms, and not to free molecules.", "An organic compound can lie far above the hull and still keep, since its bonds change only over high barriers.", "The groups are judged by their atoms' distances, and leave out bonds to metals.", "A label such as C1 counts that element's sites, in the structure's order.", "The formation energy is relative to graphite, H₂ molecules, O₂ molecules and solid Br₂.", "Our list of phases has no other structure of this formula, so none was compared.", "In a crystal of molecules, the gap in r²SCAN+rVV10 was typically 35 to 45% narrower than by G₀W₀ in our tests."], "values": {"formation_energy_eV_per_atom": -0.189, "energy_above_hull_meV_per_atom": 194, "cohesive_energy_eV_per_atom": 4.86, "band_gap_eV": 4.13, "gap_is_direct": true, "least_direct_gap_eV": 4.13, "density_g_per_cm3": 2.09, "volume_Å3_per_atom": 10.61, "magnetic_order": "none", "covalent_groups_of_non_metals_per_formula_unit": {"C11H10Br2O2": 1}, "dimensions_of_bonding": 0, "is_polar": false, "nearest_neighbours_Å": {"C–H": 1.08, "C–O": 1.21, "C–C": 1.38, "C–Br": 1.9}, "neighbours": {"C1, C4 and C7": "1 H at 1.08 Å and 2 C at 1.39 Å (C–C–C 119 to 121°)", "C2": "2 C at 1.38 and 1.39 Å (121° apart) and 1 Br at 1.90 Å", "C3 and C6": "3 C at 1.38 to 1.50 Å", "C5": "2 H at 1.09 Å (108° apart) and 2 C at 1.50 and 1.53 Å (C–C–C 102°)", "C8": "3 H at 1.09 Å and 1 C at 1.49 Å", "C9": "1 H at 1.09 Å, 2 C at 1.53 and 1.54 Å (C–C–C 107°) and 1 Br at 1.96 Å", "C10": "2 O at 1.21 and 1.35 Å (124° apart) and 1 C at 1.49 Å", "C11": "1 H at 1.09 Å, 1 O at 1.45 Å and 2 C at 1.50 and 1.54 Å", "H1, H2, H3, H4, H5, H6, H7, H8, H9 and H10": "1 C at 1.08 to 1.09 Å", "O1": "1 C at 1.21 Å", "O2": "2 C at 1.35 and 1.45 Å (116° apart)", "Br1 and Br2": "1 C at 1.90 to 1.96 Å"}, "lowest_mixture_of_other_formulas": [{"formula": "(H3O)Br", "space_group": "R3m", "share_of_atoms": 0.4, "formation_energy_eV_per_atom": -0.827, "structure_is_from": "the Materials Project"}, {"formula": "C", "share_of_atoms": 0.4}, {"formula": "CH4", "space_group": "I-43m", "share_of_atoms": 0.2, "formation_energy_eV_per_atom": -0.258, "structure_is_from": "the Materials Project"}], "energy_above_that_mixture_meV_per_atom": 194}, "structure": {"cell": {"a": 7.979, "b": 8.354, "c": 8.842, "alpha": 75.57, "beta": 68.46, "gamma": 86.55}, "sites": [["C", "2i", 0.0709, 0.2142, 0.245], ["C", "2i", 0.0754, 0.2446, 0.3909], ["C", "2i", 0.0771, 0.7807, 0.4643], ["C", "2i", 0.0884, 0.8461, 0.7547], ["C", "2i", 0.1018, 0.7541, 0.2962], ["C", "2i", 0.2366, 0.8375, 0.4677], ["C", "2i", 0.2436, 0.8722, 0.6109], ["C", "2i", 0.2462, 0.4462, 0.7786], ["C", "2i", 0.284, 0.8428, 0.186], ["C", "2i", 0.3297, 0.2813, 0.7812], ["C", "2i", 0.3875, 0.8475, 0.3021], ["H", "2i", -0.005, 0.8061, 0.2512], ["H", "2i", 0.09, 0.8727, 0.8681], ["H", "2i", 0.106, 0.6219, 0.3005], ["H", "2i", 0.1003, 0.4312, 0.8383], ["H", "2i", 0.1907, 0.2356, 0.1323], ["H", "2i", 0.266, 0.969, 0.1238], ["H", "2i", 0.2846, 0.5228, 0.6509], ["H", "2i", 0.2972, 0.5094, 0.8483], ["H", "2i", 0.3676, 0.917, 0.6122], ["H", "2i", 0.4766, 0.9568, 0.2561], ["O", "2i", 0.2537, 0.1495, 0.864], ["O", "2i", 0.4941, 0.7023, 0.3194], ["Br", "2i", 0.293, 0.3237, 0.393], ["Br", "2i", 0.416, 0.743, 0.9994]], "relaxed_in": "r²SCAN+rVV10", "before_relaxation": {"source": "a measured one from the Crystallography Open Database", "space_group": "P-1", "cell": {"a": 8.142, "b": 8.689, "c": 9.003, "alpha": 76.16, "beta": 68.11, "gamma": 86.4}, "sites": [["C", "2i", 0.0579, 0.2073, 0.2592], ["C", "2i", 0.0634, 0.2391, 0.3989], ["C", "2i", 0.0867, 0.7826, 0.456], ["C", "2i", 0.1006, 0.8485, 0.7402], ["C", "2i", 0.1106, 0.7538, 0.2923], ["C", "2i", 0.2425, 0.834, 0.4593], ["C", "2i", 0.2505, 0.8703, 0.5998], ["C", "2i", 0.2559, 0.4499, 0.7729], ["C", "2i", 0.2877, 0.8406, 0.1838], ["C", "2i", 0.3348, 0.2903, 0.7821], ["C", "2i", 0.3911, 0.8415, 0.295], ["H", "2i", 0.016, 0.7988, 0.2561], ["H", "2i", 0.1041, 0.8706, 0.8351], ["H", "2i", 0.1169, 0.6415, 0.2944], ["H", "2i", 0.131, 0.439, 0.8361], ["H", "2i", 0.159, 0.2226, 0.1638], ["H", "2i", 0.2631, 0.9508, 0.1413], ["H", "2i", 0.2753, 0.5001, 0.6603], ["H", "2i", 0.3104, 0.5135, 0.8166], ["H", "2i", 0.3554, 0.9087, 0.5982], ["H", "2i", 0.466, 0.9376, 0.2589], ["O", "2i", 0.2546, 0.1668, 0.8623], ["O", "2i", 0.4902, 0.6989, 0.3133], ["Br", "2i", 0.2772, 0.3161, 0.3979], ["Br", "2i", 0.4153, 0.7494, 0.9963]]}}, "measured": ["Measured at an unlisted temperature: a = 8.142 Å, b = 8.689 Å, c = 9.003 Å, α = 76.16°, β = 68.11° and γ = 86.40° (Acta Crystallographica E, 2012; COD 2234994). The relaxed volume is 7.5% smaller. In the measured cell, the relaxed fractional coordinates put every atom but H within 0.15 Å of its measured place, and every H within 0.31 Å. A measured place of H is often rough, above all where it was found with X-rays, which hardly see H and put it too near the atom that it is bonded to."], "notes_on_the_results": {"notes": ["DFT reaches this structure both by itself and after a learned potential has taken the relaxation's first steps. No distortion of lower symmetry was looked for, except any that an order of spins or orbitals brings, so the crystal may be unstable against one.", "Its volume ends 7% smaller than in the measured structure from which it began. The calculation leaves out thermal and zero-point expansion.", "The strongest bonds, judged by their lengths, form separate C₁₁H₁₀O₂Br₂ groups, and the shortest contact between those is H–H at 2.28 Å. Between atoms other than H it is C–O at 3.31 Å.", "No moments survive from a start with parallel spins.", "The band gap is direct, at the zone-boundary point k = (0, 0, 0.5). The valence bands are as high at a point near k = (0.09, 0.06, −0.18), to within 0.01 eV. Here k is in the reciprocal axes of the conventional cell."]}, "run_times": {"relaxation_and_ground_state": ["The learned potential PET-MAD, first guess at the structure, which DFT may not use (50 atoms): 26 s on 4 vCPUs (Intel Xeon).", "r²SCAN+rVV10 single point, 2 runs (50 atoms, 18 k-points, spin-polarised): 11 to 14 s each on 16 vCPUs (AMD EPYC).", "r²SCAN+rVV10 relaxation, 5 runs (50 atoms): from 9 s (18 k-points, 2 steps) to 33 s (18 k-points, 14 steps) on 16 vCPUs (AMD EPYC), summing to 97 s.", "r²SCAN+rVV10 single point with band energies, 2 runs (50 atoms, 18 k-points): 12 s (bands at 23 k-points) and 18 s (bands at 88 k-points) on 16 vCPUs (AMD EPYC).", "Together these used 42 vCPU-minutes."]}}